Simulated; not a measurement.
{"property": "how strain changes a hop's barrier", "host": "zinc-blende ZnSe", "formula": "ZnSe", "defect": "an interstitial Ag", "symbol": "Ag_i", "method": "Plane-wave PAW DFT, in a supercell of 256 sites with one k-point away from Γ, Gaussian smearing of 0.01 eV and no symmetry, at 0 K and without vibrations, dispersion or spin–orbit coupling. The starts are the lowest form and the highest saddle of the lowest path for long-range travel that a search with elastic bands had found in r²SCAN, without strain and with an older build. r²SCAN relaxed the atoms to 0.005 eV/Å without strain, and to 0.01 at each strain of the series. The saddle, to twice those forces, came from a minimum-mode search that tested its curvature and order once but not its ends, and was mostly followed by relaxations across that mode and our own Newton steps along it. HSE06 and PBEsol each moved the atoms again, without strain. Each method has its own lattice and elastic constants, and its cutoff's middle is 450 eV in r²SCAN, 390 eV in HSE06 and 390 eV in PBEsol. Each relaxed cell was searched for lower electronic states. A strained one starts from the unstrained structure and magnetic order, so another form may come lower under strain. Dipoles come from the stress less the perfect supercell's, averaged over the defect's own symmetry. Charged formation energies have Kumagai and Oba's correction, with r²SCAN's static permittivity and its slope in the strain. Their dipoles take the band edge's own slope, in place of the program's estimated offset. A barrier is a plain difference of energies.", "known_error": "This kind missed its check against measurements. The main methods missed five measured migration volumes, all small, by 93% of their mean size on average. Only one was in a host with a gap, germanium, where r²SCAN has the right sign but over twice the size. No saddle's anisotropy was checked. A migration volume can depend on the supercell's size, mostly in oxides and Ge. In r²SCAN a larger supercell changed 13 of 77 migration volumes by over 10% and 0.5 Å³, with a median of 19% among those. Ten of them were among the 32 in oxides, and two among the five in Ge.", "definitions": "Strain and stress are positive in tension. The conventional cell's a lies along x and its b in the plane of x and y, and tensors are listed as xx, yy, zz, yz, xz and xy. The elastic dipole is minus the formation energy's slope in the strain, with the atoms' chemical potentials fixed. The relaxation volume is that energy's slope in the pressure, where 1 Å³ is 6.24 meV/GPa. It's the crystal's change of volume at a fixed number of sites. An atom's listed neighbours are only its nearest, and may leave out bonds that are over about a tenth longer. A charged defect's values depend on where its electrons go, and have the Fermi level tied to the valence band's top unless they name the conduction band. Where a strain splits either edge, dipoles and slopes take its mean. The barrier is the saddle's energy over the lowest form's, which needn't lie beside it, and leaves out the defect's formation. The migration dipole is the saddle's less the mean over the lowest form's orientations, and a positive migration volume means that pressure raises the barrier. Under biaxial strain the crystal is a film on the named plane with a free face, and under uniaxial stress a bar along the named direction with free sides, both by linear elasticity. Slopes are for the printed orientation under each equivalent plane or direction. The series takes at each sign the one that lowers the energy most, as if the defect could turn, and does so for the form and the saddle separately, so it gives the easiest copy of this hop, which needn't be enough for long-range travel. The barrier's slopes hold only while a strain splits the lowest form's orientations by less than kT.", "notes": ["This charge needn't be the stable one at a given Fermi level."], "host_crystal": {"space_group": "F-43m", "a_b_c_Å": {"r²SCAN": [5.667, 5.667, 5.667], "HSE06": [5.701, 5.701, 5.701], "PBEsol": [5.634, 5.634, 5.634]}, "volume_per_atom_Å3": {"r²SCAN": 22.74, "HSE06": 23.16, "PBEsol": 22.35}, "bulk_modulus_GPa": {"r²SCAN": 65, "HSE06": 62, "PBEsol": 65}, "elastic_constants_in_r²SCAN_GPa": {"C11": 90, "C12": 53, "C44": 41}, "band_gap_eV": {"r²SCAN": 1.88, "HSE06": 2.34, "PBEsol": 1.24}, "gap_under_pressure_meV_per_GPa": {"r²SCAN": 65.6, "HSE06": 72.1, "PBEsol": 60.9}}, "lowest_form": {"charge": 1, "net_spin_μB": 0, "structure_in_r²SCAN": {"point_group_within_0.04_Å": "-43m", "in_words": "One Ag lies between the sites, with 4 Zn at 2.64 Å and 6 Se at 2.88 Å.", "nearest_atoms_Å": ["Ag 0.00 0.00 0.00", "Zn -1.53 -1.52 1.52", "Zn 1.52 1.52 1.52", "Zn 1.52 -1.52 -1.52", "Zn -1.53 1.52 -1.52", "Se 0.00 0.00 2.88", "Se 0.00 0.00 -2.88", "Se 0.00 -2.88 0.00", "Se 2.88 0.00 0.00", "Se -2.88 0.00 0.00", "Se 0.00 2.88 0.00"]}, "Bader_charges_and_volumes_in_r²SCAN": "Ag +0.31 e and 17.0 Å³; the perfect host's Se -0.84 e and 30.9 Å³; the perfect host's Zn +0.84 e and 14.6 Å³", "elastic_dipole_eV": {"r²SCAN": [7.8, 7.8, 7.8, 0.0, 0.0, 0.0], "HSE06": [7.2, 7.2, 7.2, 0.0, 0.0, 0.0], "PBEsol": [7.4, 7.4, 7.4, 0.0, 0.0, 0.0]}, "relaxation_volume_Å3": {"r²SCAN": 19.1, "HSE06": 18.5, "PBEsol": 18.3}, "relaxation_volume_with_the_Fermi_level_at_the_conduction_band_Å3": {"r²SCAN": 29.6, "HSE06": 30.0, "PBEsol": 28.0}}, "saddle": {"charge": 1, "net_spin_μB": 0, "structure_in_r²SCAN": {"point_group_within_0.04_Å": "3m", "in_words": "One Ag lies between the sites, with 3 Se at 2.53 Å and 3 Zn at 2.60 Å.", "nearest_atoms_Å": ["Ag 0.00 0.00 0.00", "Se -0.89 0.89 2.20", "Se -0.89 -2.20 -0.89", "Se 2.20 0.89 -0.89", "Zn -2.43 -0.67 0.67", "Zn 0.67 2.43 0.67", "Zn 0.67 -0.67 -2.43"]}, "Bader_charges_and_volumes_in_r²SCAN": "Ag +0.21 e and 18.7 Å³", "elastic_dipole_eV": {"r²SCAN": [9.6, 9.6, 9.6, 1.1, -1.1, 1.1], "HSE06": [9.2, 9.2, 9.2, 1.1, -1.1, 1.1], "PBEsol": [9.2, 9.2, 9.2, 0.9, -0.9, 0.9]}, "relaxation_volume_Å3": {"r²SCAN": 23.5, "HSE06": 23.7, "PBEsol": 22.7}, "relaxation_volume_with_the_Fermi_level_at_the_conduction_band_Å3": {"r²SCAN": 34.0, "HSE06": 35.2, "PBEsol": 32.5}}, "hop": {"largest_moves_between_its_ends": "Ag by (1.4, -1.4, 1.4) Å", "barrier_eV": {"r²SCAN": 0.32, "HSE06": 0.3, "PBEsol": 0.32}, "migration_dipole_eV": {"r²SCAN": [1.8, 1.8, 1.8, 1.1, -1.1, 1.1], "HSE06": [2.0, 2.0, 2.0, 1.1, -1.1, 1.1], "PBEsol": [1.8, 1.8, 1.8, 0.9, -0.9, 0.9]}, "migration_volume_Å3": {"r²SCAN": 4.4, "HSE06": 5.2, "PBEsol": 4.4}, "slopes_of_the_barrier": {"meV_per_%_of_biaxial_strain": {"(0 0 1), (0 1 0), (1 0 0)": {"r²SCAN": -15, "HSE06": -17, "PBEsol": -15}}, "meV_per_%_of_strain_under_uniaxial_stress": {"[1 1 0], [1 0 -1], [0 1 1]": {"r²SCAN": -18, "HSE06": -19, "PBEsol": -17}, "[1 -1 0], [0 1 -1], [1 0 1]": {"r²SCAN": 3, "HSE06": 2, "PBEsol": 2}}}, "classical_rates_with_an_assumed_prefactor_of_1e13_per_s": {"at_400_°C": {"log10_of_hops_per_s": {"r²SCAN": 10.6, "HSE06": 10.7, "PBEsol": 10.6}, "factor_at_1_GPa_of_pressure": {"r²SCAN": 0.62, "HSE06": 0.57, "PBEsol": 0.62}, "range_of_the_methods_in_decades": 0.1}}}, "agreement_of_the_methods": "Each of the defect's volumes and slopes has 3 methods. Of the 7 that aren't close to zero, they agree on every sign, and their range is a median 8% of the largest size.", "series_in_r²SCAN": {"hydrostatic_pressure": {"volume_change_%": [-1.5, 0.0, 1.5], "pressure_GPa": [1.01, 0.0, -0.94], "lowest_form": {"mean_distance_from_Ag_to_its_4_nearest_Zn_Å": [2.631, 2.641, 2.652]}, "saddle": {"mean_distance_from_Ag_to_its_3_nearest_Se_Å": [2.527, 2.533, 2.54]}, "barrier_eV": [0.343, 0.316, 0.288]}, "biaxial_strain_on_(0 0 1)_unless_another_is_named": {"strain_%": [-2.0, -1.0, 0.0, 1.0, 2.0], "stress_GPa": [-1.73, -0.84, 0.0, 0.78, 1.52], "volume_change_per_unit_strain": 0.83, "lowest_form": {"mean_distance_from_Ag_to_its_4_nearest_Zn_Å": [2.631, 2.636, 2.641, 2.647, 2.654]}, "saddle": {"mean_distance_from_Ag_to_its_3_nearest_Se_Å": [2.527, 2.53, 2.533, 2.537, 2.542]}, "barrier_eV": [0.349, 0.332, 0.316, 0.302, 0.291]}, "uniaxial_stress_along_[1 1 0]_unless_another_is_named": {"strain_%": [-1.0, 0.0, 1.0], "stress_GPa": [-0.83, 0.0, 0.8], "volume_change_per_unit_strain": 0.42, "lowest_form": {"mean_distance_from_Ag_to_its_4_nearest_Zn_Å": [2.639, 2.641, 2.645]}, "saddle": {"direction": ["[1 -1 0]", null, "[1 1 0]"], "mean_distance_from_Ag_to_its_3_nearest_Se_Å": [2.534, 2.533, 2.537]}, "barrier_eV": [0.312, 0.316, 0.298]}}, "run_times": ["r²SCAN relaxation and search for lower states of the perfect supercell, in the DFT code (256 atoms): 343 s on 32 vCPUs (Intel Xeon).", "r²SCAN relaxation and search for lower states, in the DFT code (257 atoms): 820 s on 32 vCPUs (AMD EPYC 9755).", "r²SCAN relaxations and searches for lower states under strain of the perfect supercell, in the DFT code, 4 runs (256 atoms): 743 to 1,732 s each on 32 vCPUs (AMD EPYC 9755, Intel Xeon 6975P-C).", "r²SCAN relaxations and searches for lower states under strain, in the DFT code (257 atoms): 5,111 s on 32 vCPUs (Intel Xeon 6975P-C).", "r²SCAN saddle search and search for lower states, in the DFT code (257 atoms): 2,347 s on 32 vCPUs (AMD EPYC 9755).", "r²SCAN saddle searches and searches for lower states under strain, in the DFT code (257 atoms): 5,516 s on 32 vCPUs (AMD EPYC 9755).", "HSE06 relaxation and search for lower states of the perfect supercell, in the DFT code (256 atoms): 89 s on one H100.", "HSE06 relaxation and search for lower states, in the DFT code (257 atoms): 102 s on one H100.", "HSE06 saddle search and search for lower states, in the DFT code (257 atoms): 123 s on one H100.", "PBEsol relaxation and search for lower states of the perfect supercell, in the DFT code (256 atoms): 365 s on 32 vCPUs (AMD EPYC 9755).", "PBEsol relaxation and search for lower states, in the DFT code (257 atoms): 387 s on 32 vCPUs (AMD EPYC 9755).", "PBEsol saddle search and search for lower states, in the DFT code (257 atoms): 438 s on 32 vCPUs (AMD EPYC 9755)."]}